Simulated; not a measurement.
{"formula": "NH4YbCl3", "space_group": "R3", "property": "band gap", "method": {"name": "HSE06, without phonons or spin–orbit coupling, but for the values that name the coupling", "program": "dft", "known_error": "In our tests on two compounds of divalent ytterbium, HSE06's gap without spin–orbit coupling was 0.3 and 0.85 eV narrower than the measured one."}, "notes": ["HSE06's band edges were sought on its k-mesh, at points where the ground state's bands lie at or near their edges, and where its own levels pointed to a narrower gap. So a place that symmetry doesn't fix is usually taken from those bands, and is only rough.", "The change that spin–orbit coupling makes to the gap is from HSE06 made self-consistent with it.", "HSE06 puts ytterbium's filled 4f levels too high, so a gap that starts from them is too narrow, and far too narrow with the coupling.", "Coordinates of k are in the reciprocal axes of the conventional cell.", "The remaining notes are on the crystal's structure and ground state.", "r²SCAN binds trivalent Yb too weakly, by about 0.6 eV for each Yb atom beyond its usual error, and divalent YbCl₂ by 0.4, in our tests against measurement.", "r²SCAN puts ytterbium's filled 4f states too high, so the real gap may be much wider than r²SCAN's.", "The ground state's two gaps alone don't show whether spin–orbit coupling has inverted the bands."], "structure": {"cell": {"a": 7.38, "c": 9.845}, "sites": [["N", "3a", 0, 0, 0], ["H", "3a", 0, 0, 0.1041], ["H", "9b", 0.133, 0.001, 0.9671], ["Yb", "3a", 0, 0, 0.4594], ["Cl", "9b", 0.0072, 0.4577, 0.951]], "relaxed_in": "r²SCAN", "starting_structure": "a calculated one from the Open Quantum Materials Database"}, "values": {"band_gap_eV": 2.71, "gap_type": "indirect, but nearly direct", "valence_top_at": "near k = (0, 0, 0.48)", "conduction_bottom_at": "Γ", "least_direct_gap_eV": 2.73, "least_direct_gap_at": "Γ", "band_gap_with_spin_orbit_eV": 2.08, "least_direct_gap_with_spin_orbit_eV": 2.09}, "ground_state": {"method": "r²SCAN", "program": "dft", "energy_above_hull_meV_per_atom": 24, "band_gap_eV": 0.55, "band_gap_with_spin_orbit_eV": 0.11, "magnetic_order": "none"}, "run_times": {"this_property": ["HSE06 single point with band energies (9 atoms, 108 k-points, bands at 3 k-points): 59 s on 16 vCPUs (Intel Xeon).", "HSE06+SOC single point with band energies (9 atoms, 108 k-points, bands at 1 k-point): 4.1 min on 16 vCPUs (Intel Xeon).", "Together these used 81 vCPU-minutes."]}}